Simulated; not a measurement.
{"formula": "BaMn2P2", "space_group": "I4/mmm", "property": "sound speeds, the Debye temperature, and rough estimates of the thermal conductivity", "method": {"name": "Christoffel's equation for sound, starting from the crystal as relaxed in PBE+U (U = 3.9 eV on Mn)", "program": "dft", "run_in": "PBE+U", "by_quantity": ["Debye temperature, longitudinal speed of sound, transverse speed of sound: PBE+U, from the elastic constants"], "in_general": "The elastic constants, from strained cells in the ground state's own method, give the speeds and the Debye temperature. Cahill's model gives the conductivity of a glass, and Slack's formula a rough one for the crystal, with no scattering calculated and the anharmonicity guessed from Poisson's ratio. In our test on 51 measured crystals, with r²SCAN's elastic constants, Slack's was typically off by a factor of 2.6, either way. The ground state's own program gives the stresses. Our own scripts fit the elastic constants to them, and apply the published formulas."}, "values": {"longitudinal_sound_speed_of_a_polycrystal_in_km/s": 4.32, "shear_sound_speed_of_a_polycrystal_in_km/s": 2.43, "Debye_mean_of_the_sound_speeds_in_km/s": 2.65, "highest_sound_speed_in_any_direction_in_km/s": 5.02, "lowest_sound_speed_in_any_direction_in_km/s": 1.9, "acoustic_impedance_of_a_polycrystal_in_MRayl": 19.3, "Debye_temperature_from_the_elastic_constants_in_K": 277, "least_lattice_thermal_conductivity_at_300_K_by_Cahill's_model_in_W/(m_K)": 0.6, "lattice_thermal_conductivity_at_300_K_by_Slack's_formula_in_W/(m_K)": 5.4}, "structure": {"cell": {"a": 4.163, "c": 13.289}, "sites": [["Ba", "2a", 0, 0, 0], ["Mn", "4d", 0, 0.5, 0.25], ["P", "4e", 0, 0, 0.36]], "relaxed_in": "PBE+U (U = 3.9 eV on Mn)", "starting_structure": "a measured one from the Crystallography Open Database"}, "notes_on_the_results": {"notes": ["Sound, from the elastic constants by the DFT code's PBE+U: in a polycrystal 4.32 km/s lengthwise and 2.43 in shear, from a bulk modulus of 48.0 GPa, a shear modulus of 26.4 GPa and a density of 4.46 g/cm³. Its acoustic impedance is 19.3 MRayl.", "The three waves' speeds in km/s are 5.02, 2.73 and 1.90 along a; 4.19, 1.90 and 1.90 along c. Over all directions they range from 1.90 to 5.02.", "Debye temperature: 277 K, from a mean speed of 2.65 km/s, which is over the single crystal's directions and weights the slowest waves most.", "Cahill's model gives 0.60 W/(m K) at 300 K for the conductivity that its lattice would have as a glass, which is roughly the least that it could have.", "Slack's formula gives 5.4 W/(m K) at 300 K, for 5 atoms in the primitive cell and a Grüneisen parameter of 1.59, which is only guessed from Poisson's ratio, 0.27. No scattering of phonons was calculated."]}, "run_times": {"this_calculation": ["PBE+U relaxation in a fixed cell for the elastic constants, 4 runs (5 atoms, 512 k-points, spin-polarised): from 9 s (3 steps) to 19 s (4 steps) on 16 vCPUs (AMD EPYC), summing to 52 s.", "PBE+U relaxation in a fixed cell for the elastic constants (5 atoms, 512 k-points, spin-polarised, 1 step): 9 s on 4 vCPUs (AMD EPYC).", "Together these used 14 vCPU-minutes."]}}